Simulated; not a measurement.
{"formula": "Ag3WCl8", "space_group": "C222", "property": "band gap", "method": {"name": "HSE06, without phonons or spin–orbit coupling", "program": "dft", "known_error": "In our one test on a magnet of a 4d or 5d metal HSE06's gap was about 2 eV wider than the measured one, and in 44 magnetic insulators of 3d metals it missed by 0.7 eV on average."}, "notes": ["The least direct gap is taken within one spin.", "HSE06's band edges were sought on its k-mesh, at points where the ground state's bands lie at or near their edges, and where its own levels pointed to a narrower gap. So a place that symmetry doesn't fix is usually taken from those bands, and is only rough.", "Spin–orbit coupling, which is left out, may change this gap.", "An atomic sphere holds only a third to three quarters of a 4d or 5d ion's spin.", "Coordinates of k are in the reciprocal axes of the conventional cell.", "The remaining notes are on the crystal's structure and ground state.", "The magnetic orders were compared without spin–orbit coupling, which is strong on W, and can change which is lowest.", "r²SCAN+U+rVV10 can choose the wrong magnetic order, or give one to a crystal that really has none.", "A U can give moments to a compound with one d electron that really has none, as it does the metal SrVO₃, and VO₂, whose ions really pair."], "caution": "The crystal's structure or ground state is in some doubt; see the notes after the results.", "values": {"band_gap_eV": 0.96, "gap_type": "indirect", "valence_top_at": "near k = (0, 0.5, 0)", "conduction_bottom_at": "zone-boundary point k = (1, 0, 0.5)", "least_direct_gap_eV": 1.19, "least_direct_gap_at": "zone-boundary point k = (0.5, 0.5, 0)", "band_gap_with_spin_orbit_eV": null, "sizes_of_the_largest_moments_within_atomic_spheres_μB": {"W": 0.58}}, "structure": {"cell": {"a": 8.859, "b": 8.246, "c": 8.306}, "sites": [["Ag", "2a", 0, 0, 0], ["Ag", "4k", 0.25, 0.25, 0.8719], ["W", "2d", 0, 0, 0.5], ["Cl", "4g", 0, 0.3007, 0], ["Cl", "4h", 0, 0.2762, 0.5], ["Cl", "8l", 0.1936, 0.0115, 0.3007]], "relaxed_in": "r²SCAN+U+rVV10 (U = 3 eV on W)", "starting_structure": "a calculated one from the Alexandria database"}, "ground_state": {"method": "r²SCAN+U+rVV10", "program": "dft", "energy_above_hull_meV_per_atom": 55, "band_gap_eV": 0.47, "band_gap_with_spin_orbit_eV": 0.49, "magnetic_order": "ferromagnetic", "kind_of_order_is_decided_in_this_method": false}, "notes_on_the_results": {"notes": ["Both edges belong to the majority spin.", "HSE06 with spin–orbit coupling isn't set up here for magnets. The change that the coupling makes in r²SCAN+U+rVV10 would leave a gap of 0.98 eV, but what it does to this partly filled shell there needn't hold in HSE06.", "The remaining notes are on the crystal's structure and ground state.", "The magnetic order is undecided, since the lowest states are too close to rank with confidence.", "The gap depends on the order: in r²SCAN+U+rVV10 and on the same k-points, another state, with opposed spins and no net moment, has a gap that is 0.11 eV wider.", "The gap in r²SCAN+U+rVV10 may be too narrow, but a U on Mo or W can also open a gap in a crystal that is really a metal."]}, "run_times": {"this_property": ["HSE06 single point with band energies, 2 runs (12 atoms, 32 k-points, bands at 3 k-points, spin-polarised): 86 to 90 s each on 16 vCPUs (Intel Xeon).", "PBEsol+U single point, 2 runs (12 atoms, 8 k-points, spin-polarised): 11 to 12 s each on 4 vCPUs (Intel Xeon).", "PBEsol+U search for the lowest filling of the orbitals (12 atoms, 8 k-points, spin-polarised, light settings): 1.8 min on 4 vCPUs (Intel Xeon).", "Together these used 56 vCPU-minutes."]}}